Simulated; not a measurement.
{"material": "amorphous In₉₀Ge₁₀ oxide", "family": "amorphous oxide semiconductors", "design": {"base": "In", "second": "Ge", "second_percent": 10, "third": null, "third_percent": 0, "fourth": null, "fourth_percent": 0}, "nominal_atomic_percent": {"Ge": 3.92, "In": 35.29, "O": 60.78}, "method": "One cell of this glass, which learned potentials quenched from the melt and DFT then relaxed. One cell's values scatter about the glass's. Springs kept the hot anions from pairing. So fast a quench leaves more disorder than a real glass has, and the composition may really crystallise or unmix. VASP then calculated the cells in r²SCAN+rVV10 at one k-point, without spin. A cell counts as relaxed if no force is over 0.15 eV/Å. A learned potential proposes how the ions follow a strain or a field, and directions in which it slides are pinned. That can leave one cell's modulus a fifth too high. The moduli are Voigt's averages, an upper bound. Neighbours are counted within 1.32 times the cation's usual distance to its three nearest anions, and their means are over the cations. The mean bond length averages each kind of bond's median. The formation energy is from the elements' crystals and molecules, whose runs had their own cutoff and k-meshes, with no correction. The electrons' responses are plain r²SCAN's. ε∞ is from our DFT code, by perturbation theory on a 3×3×3 mesh, with the cells as VASP had relaxed them. The ions' part of κ is VASP's, with Born charges from a finite field at one k-point. The spectrum is VASP's, of independent electrons on a 3×3×3 mesh, with the empty bands raised by HSE06's shift. Tauc's line is fitted where α is 30,000 to 200,000 per cm, and no gap is given where it ends well below the cells' lowest transitions. The index is at 633 nm, from our DFT code's ε∞, with that spectrum's dispersion.", "check_against_measurements": {"summary": "Against measurements on dense films and bulk glasses of oxides and oxynitrides, this method's mean error, and its root-mean-square error in a change, were: density 1% low and 5% (45 cases); Young's modulus 18% low and 21% (29 cases); index 1% high and 3% (34 cases); dielectric constant κ 3% low and 37% (76 cases); Tauc gap 13% low and 23% (31 cases, and 1 with no value). Over amorphous materials of all sorts, they were 1% high and 2% for 50 bond lengths, and 1% high and 13% for 53 coordination numbers. No formation energy or thermal conductivity was compared. Those cases had ε∞ from VASP's finite field at one k-point, so the index and κ with our DFT code's ε∞ haven't been compared with measurements.", "properties": {"density": {"bar": "met", "least_change_taken_as_resolved": "12%"}, "Young's modulus": {"bar": "missed, with an error in a change of 21% (23% among films), against a bar of 11% and 64% for predicting no change", "least_change_taken_as_resolved": "26%"}, "refractive index": {"bar": "missed, with an error in a change of 4.1% among films, against a bar of 3.5% and 19% for predicting no change", "least_change_taken_as_resolved": "7%"}, "dielectric constant κ": {"bar": "missed, with an error in a change of 37% (45% among films), against a bar of 15% and 90% for predicting no change", "least_change_taken_as_resolved": "57%"}, "mean bond length": {"bar": "missed, with an error in a change of 2.7% among films, against a bar of 2% and 22% for predicting no change", "least_change_taken_as_resolved": "4%"}, "mean coordination number": {"bar": "missed, with an error in a change of 13% (15% among films), against a bar of 10% and 69% for predicting no change", "least_change_taken_as_resolved": "17%"}}}, "atoms_in_the_cell": {"Ge": 4, "In": 36, "O": 62}, "density_g_per_cm3": 6.669, "youngs_modulus_gpa": 109.023, "mean_coordination": 5.6, "mean_bond_length_angstrom": 2.138, "formation_energy_ev_per_atom": -1.798, "static_dielectric_constant": 15.831, "refractive_index": 2.149, "bulk_modulus_gpa": 113.835, "shear_modulus_gpa": 40.669, "electronic_dielectric_constant": 4.354, "hse06_gap_between_levels_at_gamma_ev": 2.357, "failures": [], "structure_from_the_learned_potential": {"cubic_cell_side_angstrom": 11.077, "positions_angstrom": {"Ge": [[3.314, 9.103, 3.087], [0.388, 1.193, 3.26], [5.064, 6.289, 10.587], [7.935, 10.508, 8.677]], "In": [[10.543, 6.193, 10.351], [0.293, 8.948, 1.219], [0.398, 3.81, 8.58], [8.494, 3.797, 0.064], [6.043, 1.543, 10.614], [5.464, 4.151, 8.427], [5.156, 9.287, 10.712], [8.481, 3.061, 8.106], [3.063, 0.535, 1.092], [8.154, 8.436, 11.068], [7.208, 8.004, 5.086], [5.186, 9.621, 7.382], [10.349, 8.184, 7.67], [4.462, 1.137, 4.863], [2.505, 6.296, 1.193], [6.129, 4.345, 5.373], [3.382, 3.415, 2.761], [6.132, 10.402, 2.672], [9.832, 3.934, 4.934], [6.893, 3.195, 2.696], [0.971, 6.971, 4.361], [9.161, 6.196, 2.483], [3.027, 3.253, 10.283], [0.253, 0.018, 9.342], [10.754, 1.284, 6.455], [4.077, 6.908, 5.892], [0.353, 3.436, 1.342], [7.552, 6.702, 7.984], [10.357, 9.772, 4.37], [7.427, 0.822, 5.482], [9.038, 0.534, 0.842], [2.485, 3.943, 6.178], [2.062, 9.658, 6.509], [3.205, 0.951, 8.351], [2.203, 7.431, 9.056], [5.936, 6.551, 2.467]], "O": [[6.881, 10.959, 7.361], [7.722, 10.054, 1.319], [9.724, 7.53, 0.858], [7.714, 7.525, 3.115], [5.685, 6.482, 4.604], [4.383, 10.389, 9.126], [1.307, 0.331, 7.464], [0.822, 0.374, 4.747], [4.458, 4.815, 6.672], [6.338, 5.886, 9.455], [2.233, 9.755, 1.705], [10.871, 8.269, 3.135], [7.009, 9.154, 9.403], [10.567, 2.696, 3.366], [0.321, 3.486, 6.326], [5.989, 7.787, 6.894], [2.1, 0.972, 10.248], [7.421, 5.029, 1.552], [0.972, 9.064, 8.603], [2.987, 2.61, 4.655], [6.235, 7.552, 0.383], [5.857, 2.271, 6.019], [10.378, 1.893, 8.488], [6.572, 9.957, 4.729], [3.884, 7.643, 10.347], [3.174, 8.817, 4.851], [9.109, 7.388, 9.281], [3.843, 11.043, 6.519], [7.883, 0.638, 9.926], [1.847, 4.65, 2.236], [8.859, 2.404, 6.18], [4.514, 5.7, 1.134], [4.646, 2.274, 9.218], [5.194, 4.126, 3.41], [2.279, 5.892, 5.502], [10.385, 10.207, 10.964], [3.999, 2.504, 0.95], [9.319, 11.008, 5.528], [3.936, 10.949, 3.219], [8.751, 7.498, 6.441], [1.197, 4.138, 10.565], [2.474, 7.437, 2.887], [5.127, 11.049, 0.696], [10.413, 11.041, 2.532], [7.91, 4.234, 4.2], [4.897, 8.611, 2.415], [3.948, 5.084, 9.714], [7.251, 4.698, 7.204], [10.443, 5.685, 4.045], [9.541, 4.482, 9.298], [9.572, 10.17, 8.211], [3.343, 8.172, 7.423], [10.068, 4.98, 0.984], [0.379, 8.55, 5.825], [1.202, 7.319, 11.066], [2.363, 3.054, 8.11], [6.41, 1.271, 3.582], [7.41, 2.121, 1.046], [7.064, 3.207, 9.614], [0.619, 6.143, 8.495], [10.02, 2.27, 0.366], [1.636, 1.755, 2.144]]}}, "structure_relaxed_by_dft": {"cubic_cell_side_angstrom": 11.048, "positions_angstrom": {"Ge": [[3.297, 9.08, 3.068], [0.403, 1.173, 3.26], [5.062, 6.265, 10.565], [7.93, 10.486, 8.643]], "In": [[10.52, 6.167, 10.33], [0.288, 8.918, 1.206], [0.39, 3.809, 8.552], [8.459, 3.793, 0.066], [6.024, 1.532, 10.583], [5.446, 4.127, 8.396], [5.149, 9.261, 10.695], [8.458, 3.047, 8.085], [3.063, 0.535, 1.084], [8.152, 8.433, 11.03], [7.188, 7.99, 5.084], [5.18, 9.596, 7.37], [10.347, 8.138, 7.647], [4.445, 1.14, 4.855], [2.499, 6.261, 1.172], [6.112, 4.343, 5.359], [3.36, 3.398, 2.761], [6.121, 10.379, 2.673], [9.799, 3.924, 4.928], [6.864, 3.194, 2.681], [0.979, 6.946, 4.335], [9.138, 6.194, 2.491], [3.011, 3.252, 10.257], [0.248, 0.016, 9.321], [10.719, 1.27, 6.439], [4.07, 6.891, 5.88], [0.343, 3.428, 1.347], [7.55, 6.672, 7.968], [10.309, 9.715, 4.357], [7.4, 0.832, 5.471], [9.017, 0.539, 0.85], [2.475, 3.93, 6.165], [2.055, 9.645, 6.478], [3.193, 0.948, 8.33], [2.207, 7.416, 9.032], [5.928, 6.564, 2.454]], "O": [[6.861, 10.953, 7.344], [7.706, 10.029, 1.322], [9.701, 7.502, 0.86], [7.706, 7.542, 3.116], [5.67, 6.466, 4.583], [4.38, 10.375, 9.116], [1.303, 0.338, 7.446], [0.831, 0.338, 4.745], [4.438, 4.811, 6.663], [6.332, 5.849, 9.428], [2.213, 9.74, 1.69], [10.839, 8.227, 3.118], [6.991, 9.129, 9.36], [10.539, 2.671, 3.372], [0.316, 3.473, 6.313], [5.984, 7.758, 6.89], [2.087, 0.971, 10.228], [7.381, 5.031, 1.549], [0.977, 9.048, 8.593], [2.95, 2.588, 4.65], [6.24, 7.529, 0.376], [5.829, 2.276, 6.021], [10.341, 1.89, 8.472], [6.521, 9.934, 4.741], [3.878, 7.626, 10.326], [3.157, 8.785, 4.834], [9.094, 7.377, 9.258], [3.835, 11.014, 6.504], [7.873, 0.637, 9.905], [1.825, 4.64, 2.247], [8.828, 2.39, 6.16], [4.509, 5.668, 1.141], [4.63, 2.266, 9.19], [5.163, 4.089, 3.426], [2.283, 5.867, 5.469], [10.325, 10.163, 10.924], [4.001, 2.508, 0.942], [9.283, 10.982, 5.483], [3.919, 10.926, 3.211], [8.741, 7.477, 6.417], [1.186, 4.16, 10.545], [2.47, 7.413, 2.854], [5.123, 11.025, 0.703], [10.396, 10.997, 2.52], [7.889, 4.23, 4.181], [4.887, 8.594, 2.389], [3.927, 5.079, 9.686], [7.249, 4.683, 7.174], [10.418, 5.664, 4.045], [9.504, 4.487, 9.268], [9.564, 10.144, 8.157], [3.341, 8.159, 7.404], [10.028, 4.963, 0.999], [0.382, 8.523, 5.804], [1.2, 7.299, 11.027], [2.354, 3.048, 8.097], [6.404, 1.273, 3.574], [7.392, 2.109, 1.044], [7.04, 3.19, 9.589], [0.615, 6.137, 8.447], [10.002, 2.265, 0.354], [1.646, 1.752, 2.141]]}}, "run_times": ["r²SCAN response to a field in our DFT code, 4 runs (102 atoms): 27 to 28 s each on one H100."]}